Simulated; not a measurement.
{"title": "Co-reactant's ligand exchange, on α-cristobalite SiO₂(101) with 4.9 single silanols per nm²: first Pd(acac)₂ binds at O–H and loses acac as Hacac; and in this step H₂ replaces the grafted group's acac with H, releasing Hacac", "sort": "co-reactant's ligand exchange", "process": "Steps of this sort occur in a co-reactant's half-cycle of atomic layer deposition. These molecules and this surface are one of many combinations that were calculated for comparison, and need not be a working process.", "equation": "O–Pd(acac)* + H₂ → O–PdH* + Hacac", "notation": "A star marks what is bound to the surface. The atoms before a grafted atom count the surface's hydrogens that its ligands have taken, and it may be bonded to more. acac is acetylacetonato.", "surface": "α-cristobalite SiO₂(101) with 4.9 single silanols per nm², carrying the product of O–H* + Pd(acac)₂ → O–Pd(acac)* + Hacac. Its Pd atom is bonded to one O and one OH of the face's own", "molecules": ["Pd(acac)₂, bis(acetylacetonato)palladium", "H₂, hydrogen", "Hacac, acetylacetone (enol)"], "series": [{"series": "on α-cristobalite SiO₂(101) with 4.9 single silanols per nm²: first M(acac)₂ binds at O–H and loses acac as Hacac; and in this step H₂ replaces the grafted group's acac with H, releasing Hacac", "what_changes": "the central atom M", "here": "Pd"}, {"series": "on α-cristobalite SiO₂(101) with 4.9 single silanols per nm²: first PdL₂ binds at O–H and loses L as HL; and in this step H₂ replaces the grafted group's L with H, releasing HL", "what_changes": "the ligand L", "here": "acac"}, {"series": "on α-cristobalite SiO₂(101) with 4.9 single silanols per nm²: first Pd(acac)₂ binds at O–H and loses acac as Hacac; and in this step HY replaces the grafted group's acac with Y, releasing Hacac", "what_changes": "the molecule HY", "here": "H₂"}], "method": {"slab": "The slab was cut from the bulk crystal, with two sheets of tetrahedra. Its lowest layers are held at the bulk's places, and their cut bonds are capped with H. Its top was annealed with the learned potential PET-MAD-S 1.6, and r²SCAN+rVV10 then chose among several forms. The cell has r²SCAN+rVV10's own lattice constants. For this record DFT relaxed all but the 40 held atoms of the slab's 126 (PdSi₃₂C₅H₂₂O₆₆), in a periodic cell of 12.86 by 12.86 Å at 99° (1.63 nm²) that is 27.5 Å high. Any DFT that went into making the slab beforehand, as for its lattice constants, was done in our DFT code, another plane-wave PAW code.", "dft": "Plane-wave PAW DFT in VASP 6.6.1, with a cutoff of 500 eV, the Γ point alone, Gaussian smearing of 0.01 eV and a dipole correction. Each gas is one molecule in a box, at the same cutoff. The PAW datasets are VASP's C_GW_new, H_GW, O_GW_new, Pd_sv_GW and Si, whose projectors are applied in real space on slabs. Structures were converged on r²SCAN+rVV10's own forces, to 0.03 eV/Å unless a doubt says otherwise, by our optimiser, in which a learned potential only chooses the next point. Each energy is then a single point from a fresh start, with its total moment held at a whole number. Where a closed shell on a slab had orbitals that polarise easily, or a narrow gap, a start with opposed moments was tried too, and a triplet if that won, if the gap was narrow or, in r²SCAN+rVV10, if one atom had filled and empty levels close together. A molecule with a small gap was tried at other total moments. Other methods began from r²SCAN+rVV10's moments, and on a slab kept an open shell's total. The lowest state is given, and that search can miss a lower one. The values in HSE06-D3(BJ), rev-vdW-DF2 and RPBE are such single points on r²SCAN+rVV10's structures, and not those methods' own minima or saddles. RPBE has no dispersion term, so can put a state that dispersion binds, as it does a large adsorbed molecule, far too high. Short launches in RPBE start each run, seed its spins, and print the charges of r²SCAN+rVV10's orbitals, which they then hold still. Their energies and forces, of which VASP can warn, aren't used.", "search": "Paths were searched with the potential PET-MAD (PET-MAD-S 1.6, learned from r²SCAN without spin), with D3(BJ) added. From 2 choices of reacting atoms it relaxed 282 poses with the bonds half made, tried to climb from 35 of them to saddles, and drove the bonds from 20 other starts, and found 48 paths, repeats included. A second learned potential made 162 further searches for saddles and relaxed 200 poses of the adsorbed gas. 7 of the lowest paths were then tried in DFT. The record gives one that runs downhill from the gas if there is one, and otherwise the lowest, preferring those without side reactions. Each saddle has a negative curvature in DFT, and was followed down on both sides. A lower path, or another reaction altogether, may exist. Any barrier between the gas and the path's start wasn't searched for in DFT.", "zero_point_terms": "They are harmonic, from the vibrations of 20 atoms at and around the reacting bonds, with all the others held. Each is for r²SCAN+rVV10's own states, and needn't suit a method whose value is between others. DFT's are from central differences of 0.03 Å, which soften the turning of an X–H, so that a free H₂'s or HF's reads up to about 200i cm⁻¹. "}, "known_errors": ["This sort of step missed our check against measurements. Against 4 measured apparent activation energies, of silanes with silica's OH and of water with Al–CH₃, with zero-point terms added, r²SCAN+rVV10 was off by 0.27 eV on average (31% of their mean size), and too low in 2. On the same structures the error was 0.26 eV (30%) in HSE06-D3(BJ), 0.28 eV (33%) in rev-vdW-DF2, 0.48 eV (56%) in RPBE. Of 5 differences over 0.3 eV between those cases, r²SCAN+rVV10 had the right sign in 3, and was off by 0.45 eV (55%) on average. One reference was measured in supercritical CO₂, and one is our slope through two measured rates. No barrier of a metal precursor, or on a nitride, was checked. As a rough test of energies, one molecule's ligand exchanges in r²SCAN+rVV10 released this share of a whole cycle's measured heat, which includes the film's condensation: 72% for Al₂O₃. These checks, and any counts of repeated searches, are from calculations in our DFT code, another code. On our DFT code's structures for 81 cases, VASP's barriers and energies differed from that code's by a mean 0.016 eV in r²SCAN+rVV10 (1.4% of their mean size), by 0.009 eV or less in HSE06-D3(BJ) and RPBE (under 1%), and by 0.031 eV in rev-vdW-DF2 (3%). In the 38 quickest of 64 cases that were repeated whole, r²SCAN+rVV10's values differed by a median 0.013 eV (1%). But three of those searches ended with another path or site, and had values up to fourfold, or 1.5 eV, apart.", "In 97 random steps of this kind, searched with one potential, a second search with twice the tries found a path more than 0.1 eV lower, or one with no barrier, in 16, where barriers averaged 0.9 eV. Three slower ones hadn't ended, and neither search can find a mechanism that wasn't among its routes.", "In our DFT code, a finer k-mesh moved barriers and reaction energies by under 0.01 eV on average (under 1%), and by 0.17 eV at most.", "Energies are electronic ones, extrapolated to no smearing, with no zero-point, thermal or entropy terms and no spin–orbit coupling. They hold for this slab and coverage, and the slab's size wasn't varied for this case."], "reacting_bonds": {"site_and_mechanism": "at the grafted Pd, with the molecule's hydrogen going straight to the acac", "bonds_to_form": ["H128–O119", "Pd112–H127"], "bonds_to_break": ["H127–H128"], "bonds_free_to_break_or_stay": ["Pd112–O115", "Pd112–O119"]}, "outcome": "One saddle was found on the path. The path's largest rise is from the path's start to the products apart.", "values": [{"quantity": "barrier", "definition": "The energy of the saddle less that of the path's start.", "eV": {"r²SCAN+rVV10": 1.11, "HSE06-D3(BJ)": 1.08, "rev-vdW-DF2": 1.09, "RPBE": 1.21}, "agreement": "The slab's 3 methods with dispersion span 0.03 eV, or 3% of r²SCAN+rVV10's value.", "zero_point_term_to_add_eV": {"r²SCAN+rVV10": 0.03}}, {"quantity": "saddle's energy from the gas", "definition": "The energy of the saddle less that of the reactants apart. It's negative where the saddle lies below the gas's level.", "eV": {"r²SCAN+rVV10": 1.02, "HSE06-D3(BJ)": 0.99, "rev-vdW-DF2": 1.01, "RPBE": 1.28}, "agreement": "The slab's 3 methods with dispersion agree on the sign, and span 0.03 eV, or 3% of r²SCAN+rVV10's value. RPBE, without dispersion, has the same sign as r²SCAN+rVV10.", "zero_point_term_to_add_eV": {"r²SCAN+rVV10": 0.09}}, {"quantity": "reverse barrier", "definition": "The energy of the saddle less that of the path's end.", "eV": {"r²SCAN+rVV10": 0.85, "HSE06-D3(BJ)": 0.97, "rev-vdW-DF2": 0.8, "RPBE": 0.82}, "agreement": "The slab's 3 methods with dispersion span 0.17 eV, or 20% of r²SCAN+rVV10's value.", "zero_point_term_to_add_eV": {"r²SCAN+rVV10": -0.14}}, {"quantity": "largest rise", "definition": "Each method's own largest rise from one state to a later one, between the reactants and the products, among the states that it calculated. In r²SCAN+rVV10 it's from the path's start to the products apart.", "eV": {"r²SCAN+rVV10": 1.3, "HSE06-D3(BJ)": 1.14, "rev-vdW-DF2": 1.22, "RPBE": 1.28}, "agreement": "The slab's 3 methods with dispersion span 0.16 eV, or 12% of r²SCAN+rVV10's value.", "zero_point_term_to_add_eV": {"r²SCAN+rVV10": 0.13}}, {"quantity": "adsorption energy"}, {"quantity": "reaction energy", "definition": "The energy of the products apart less that of the reactants apart. It's negative where the step releases energy. The surface after was relaxed from this path's end, and may not be in its lowest form.", "eV": {"r²SCAN+rVV10": 1.21, "HSE06-D3(BJ)": 1.05, "rev-vdW-DF2": 1.14, "RPBE": 0.52}, "agreement": "The slab's 3 methods with dispersion agree on the sign, and span 0.16 eV, or 13% of r²SCAN+rVV10's value. RPBE, without dispersion, has the same sign as r²SCAN+rVV10.", "zero_point_term_to_add_eV": {"r²SCAN+rVV10": 0.18}}, {"quantity": "reaction energy before anything leaves", "definition": "The energy of the path's end less that of the reactants apart.", "eV": {"r²SCAN+rVV10": 0.17, "HSE06-D3(BJ)": 0.01, "rev-vdW-DF2": 0.21, "RPBE": 0.46}, "agreement": "The slab's 3 methods with dispersion agree on the sign, and span 0.20 eV, or 118% of r²SCAN+rVV10's value. RPBE, without dispersion, has the same sign as r²SCAN+rVV10.", "zero_point_term_to_add_eV": {"r²SCAN+rVV10": 0.23}}, {"quantity": "desorption energy of what leaves", "definition": "The energy of the products apart less that of the path's end. It includes the surface's relaxation afterwards, and no barrier to it was searched for.", "eV": {"r²SCAN+rVV10": 1.04, "HSE06-D3(BJ)": 1.04, "rev-vdW-DF2": 0.93, "RPBE": 0.06}, "agreement": "The slab's 3 methods with dispersion agree on the sign, and span 0.11 eV, or 11% of r²SCAN+rVV10's value. RPBE, without dispersion, has the same sign as r²SCAN+rVV10.", "zero_point_term_to_add_eV": {"r²SCAN+rVV10": -0.05}}], "rate_constants": {"about": "log₁₀ of rates in s⁻¹ over one saddle at one site, by harmonic transition-state theory. Each takes its method's energies, and r²SCAN+rVV10's quantum vibrations of the atoms that the zero-point terms cover, with those under 50 cm⁻¹ raised to that. The spread is that of the methods with dispersion. It isn't the whole error, since tunnelling, other paths, anharmonic motion and the other atoms' entropy are left out. None is given where a barrier is too low for the theory, or from a molecule that the method binds by under 3kT. They haven't been checked against measurements, and aren't rates of growth or etching.", "tables": [{"of": "From the gas over the saddle. It's for a free site and an ideal gas at 1 Torr, and holds while adsorbed molecules mostly desorb again. None is given where they would mostly fill the site. The products lie above this saddle, so the whole step can be far slower.", "rates": [{"celsius": 100, "log10_per_second": {"r²SCAN+rVV10": -10.6, "HSE06-D3(BJ)": -10.2, "rev-vdW-DF2": -10.5, "RPBE": -14.2}, "spread_in_decades": 0.4}, {"celsius": 200, "log10_per_second": {"r²SCAN+rVV10": -7.6, "HSE06-D3(BJ)": -7.3, "rev-vdW-DF2": -7.4, "RPBE": -10.3}, "spread_in_decades": 0.3}, {"celsius": 300, "log10_per_second": {"r²SCAN+rVV10": -5.6, "HSE06-D3(BJ)": -5.3, "rev-vdW-DF2": -5.5, "RPBE": -7.9}, "spread_in_decades": 0.3}, {"celsius": 400, "log10_per_second": {"r²SCAN+rVV10": -4.1, "HSE06-D3(BJ)": -3.9, "rev-vdW-DF2": -4.1, "RPBE": -6.1}, "spread_in_decades": 0.2}]}, {"of": "Backwards from the path's end over the saddle. The molecule can desorb instead, so this doesn't rank gases by how readily they react.", "rates": [{"celsius": 100, "log10_per_second": {"r²SCAN+rVV10": 3.1, "HSE06-D3(BJ)": 1.4, "rev-vdW-DF2": 3.7, "RPBE": null}, "spread_in_decades": 2.3}, {"celsius": 200, "log10_per_second": {"r²SCAN+rVV10": 5.2, "HSE06-D3(BJ)": 3.9, "rev-vdW-DF2": 5.7, "RPBE": null}, "spread_in_decades": 1.8}, {"celsius": 300, "log10_per_second": {"r²SCAN+rVV10": 6.6, "HSE06-D3(BJ)": 5.5, "rev-vdW-DF2": 7.1, "RPBE": null}, "spread_in_decades": 1.6}, {"celsius": 400, "log10_per_second": {"r²SCAN+rVV10": 7.7, "HSE06-D3(BJ)": 6.7, "rev-vdW-DF2": 8.0, "RPBE": null}, "spread_in_decades": 1.3}]}]}, "notes": ["A separate search over sites and conformers found no product of this equation alone that lies more than 0.05 eV below this path's.", "HSE06-D3(BJ)'s exact exchange is on VASP's coarser grid (PRECFOCK = Fast). "], "states": {"about": "All of these are r²SCAN+rVV10's, unless a key names another method. An atom's number is its place in the cell, and a bonded neighbour is any atom within about 1.3 times the sum of the covalent radii, which at a saddle can be a mere contact. Energies count from the surface before the step, with any arriving gas far away. An imaginary wavenumber is from DFT's curvature along a direction that the optimiser's model gave, so its size is roughly a lower limit. Stiff vibrations are the harmonic ones above 1300 cm⁻¹, of the atoms around the reacting bonds alone. A slab's gap and edges are those of the whole thin slab at its k-points, surface states and underside included, so they aren't the material's own. Where a molecule has no bound empty level, its LUMO is a state of its box. The dipole is the whole cell's, and is positive where its positive end is on top. Bader's charges are from VASP's smooth valence density, in basins that critic2 found, and in tests lay up to 0.23 e from those of our DFT code (about 6% of Si's, and 10% of H's). Bader's charges are left out where their basins were doubtful, and on a slab with covalent bonds between like atoms, where their signs can mislead. Hirshfeld's are on another scale, and are usually several times smaller. ", "in_order": [{"state": "the surface before the step", "is": "a minimum", "lengths_Å": {"Pd112–O115": 1.95, "Pd112–O119": 1.99}, "bonded_neighbours_Å": {"Pd112": "O115 1.95, O119 1.99, O98 1.99, O105 2.16", "O115": "C114 1.27, Pd112 1.95", "O119": "C117 1.30, Pd112 1.99"}, "hirshfeld_charges_e": {"O115": -0.17, "O119": -0.21}, "gap_eV": {"r²SCAN+rVV10": 2.65, "HSE06-D3(BJ)": 4.13}, "band_edges_from_the_vacuum_eV": {"r²SCAN+rVV10": {"highest_filled": -5.84, "lowest_empty": -3.2}, "HSE06-D3(BJ)": {"highest_filled": -6.68, "lowest_empty": -2.55}}, "dipole_e_Å": 0.68}, {"state": "the arriving gas", "is": "a molecule of H₂", "lengths_Å": {"H127–H128": 0.74}, "stiff_vibrations_per_cm": [4388], "bonded_neighbours_Å": {"H127": "H128 0.74", "H128": "H127 0.74"}, "bader_charges_e": {"H127": 0.0, "H128": 0.0}, "hirshfeld_charges_e": {"H127": 0.0, "H128": 0.0}, "homo_lumo_gap_eV": {"r²SCAN+rVV10": 10.86, "HSE06-D3(BJ)": 11.46}}, {"state": "the path's start", "is": "a minimum", "energy_eV": -0.09, "lengths_Å": {"H128–O119": 3.86, "Pd112–H127": 4.85, "H127–H128": 0.75, "Pd112–O115": 1.95, "Pd112–O119": 1.99}, "bonded_neighbours_Å": {"Pd112": "O115 1.95, O119 1.99, O98 1.99, O105 2.17", "O115": "C114 1.27, Pd112 1.95", "O119": "C117 1.29, Pd112 1.99", "H127": "H128 0.75", "H128": "H127 0.75"}, "bader_charges_e": {"Pd112": 0.97, "O115": -1.06, "O119": -1.15, "H127": -0.01, "H128": 0.02, "sum over the atoms from the gas": 0.01}, "hirshfeld_charges_e": {"O115": -0.17, "O119": -0.21, "H127": 0.01, "H128": 0.0}, "gap_eV": {"r²SCAN+rVV10": 2.65, "HSE06-D3(BJ)": 4.14}, "dipole_e_Å": 0.67}, {"state": "the saddle", "is": "a saddle", "energy_eV": 1.02, "lengths_Å": {"H128–O119": 2.23, "Pd112–H127": 1.94, "H127–H128": 0.78, "Pd112–O115": 1.94, "Pd112–O119": 2.45}, "angles_deg": {"H127–H128–O119": 144, "Pd112–O119–H128": 49, "H128–H127–Pd112": 81, "O115–Pd112–H127": 91, "O119–Pd112–H127": 82}, "bonded_neighbours_Å": {"Pd112": "O115 1.94, O98 2.00, O105 2.20, H127 1.94", "O115": "C114 1.29, Pd112 1.94", "O119": "C117 1.26", "H127": "H128 0.78, Pd112 1.94", "H128": "H127 0.78"}, "bader_charges_e": {"Pd112": 0.95, "O115": -1.03, "O119": -1.21, "H127": 0.0, "H128": 0.04}, "hirshfeld_charges_e": {"O115": -0.19, "O119": -0.22, "H127": -0.01, "H128": 0.01}, "gap_eV": {"r²SCAN+rVV10": 1.42, "HSE06-D3(BJ)": 2.78}, "dipole_e_Å": 0.46}, {"state": "the path's end", "is": "a minimum", "energy_eV": 0.17, "lengths_Å": {"H128–O119": 1.0, "Pd112–H127": 1.53, "H127–H128": 1.66, "Pd112–O115": 1.99, "Pd112–O119": 3.04}, "bonded_neighbours_Å": {"Pd112": "H127 1.53, O115 1.99, O98 2.10, O105 2.12", "O115": "C114 1.27, Pd112 1.99", "O119": "H128 1.00, C117 1.33", "H127": "Pd112 1.53", "H128": "O119 1.00"}, "bader_charges_e": {"Pd112": 0.67, "O115": -1.11, "O119": -1.24, "H127": -0.12, "H128": 0.65}, "hirshfeld_charges_e": {"O115": -0.2, "O119": -0.12, "H127": -0.1, "H128": 0.08}, "gap_eV": {"r²SCAN+rVV10": 2.73, "HSE06-D3(BJ)": 4.11}, "dipole_e_Å": 0.38}, {"state": "the surface after the step", "is": "a minimum", "lengths_Å": {"Pd112–H127": 1.5}, "stiff_vibrations_per_cm": [2245, 3772], "bonded_neighbours_Å": {"Pd112": "H127 1.50, O98 1.96, O105 2.09", "H127": "Pd112 1.50"}, "bader_charges_e": {"Pd112": 0.47, "H127": 0.03}, "hirshfeld_charges_e": {"H127": -0.06}, "gap_eV": {"r²SCAN+rVV10": 3.18, "HSE06-D3(BJ)": 4.54}, "band_edges_from_the_vacuum_eV": {"r²SCAN+rVV10": {"highest_filled": -6.19, "lowest_empty": -3.01}, "HSE06-D3(BJ)": {"highest_filled": -7.0, "lowest_empty": -2.47}}, "dipole_e_Å": 0.0}, {"state": "the leaving gas", "is": "a molecule of C₅H₈O₂", "lengths_Å": {"H128–O119": 1.03}, "bonded_neighbours_Å": {"O115": "C114 1.25", "O119": "H128 1.03, C117 1.32", "H128": "O119 1.03"}, "bader_charges_e": {"O115": -1.19, "O119": -1.24, "H128": 0.69}, "hirshfeld_charges_e": {"O115": -0.23, "O119": -0.17, "H128": 0.11}, "homo_lumo_gap_eV": {"r²SCAN+rVV10": 4.07, "HSE06-D3(BJ)": 4.95}}]}, "structures": {"about": "Positions in Å of the reacting groups and the atoms that hold them, with the vacuum along +z. The slab is periodic in its plane, so two bonded atoms may be printed a cell apart. The minima and saddles are r²SCAN+rVV10's.", "the path's start": "O98 1.73 11.48 13.71; O105 1.18 14.51 14.18; Pd112 0.39 12.56 14.70; C113 -1.71 9.26 16.22; C114 -1.35 10.69 15.97; O115 -0.34 10.83 15.21; C116 -2.09 11.73 16.56; C117 -1.87 13.09 16.43; C118 -2.80 14.07 17.08; O119 -0.93 13.64 15.73; H120 -0.96 8.82 16.88; H121 -2.70 9.17 16.68; H122 -1.70 8.71 15.28; H123 -2.93 11.42 17.17; H124 -2.23 14.86 17.56; H125 -3.46 13.59 17.80; H126 -3.42 14.54 16.30; H127 0.94 17.35 15.32; H128 0.22 17.28 15.12", "the saddle": "O98 1.76 11.50 13.69; O105 1.27 14.55 14.20; Pd112 0.76 12.58 15.05; C113 -0.27 8.71 16.15; C114 -0.56 10.17 15.94; O115 0.53 10.87 15.93; C116 -1.87 10.59 15.79; C117 -2.35 11.90 15.58; C118 -3.84 12.08 15.43; O119 -1.63 12.93 15.49; H120 0.41 8.58 16.99; H121 -1.18 8.14 16.31; H122 0.24 8.33 15.26; H123 -2.62 9.81 15.80; H124 -4.15 13.03 15.85; H125 -4.40 11.26 15.88; H126 -4.09 12.09 14.36; H127 0.92 13.46 16.77; H128 0.17 13.62 16.62", "the path's end": "O98 1.68 11.44 13.78; O105 1.35 14.61 14.20; Pd112 0.80 12.79 15.13; C113 -0.03 8.86 16.17; C114 -0.51 10.28 16.03; O115 0.39 11.15 16.20; C116 -1.88 10.48 15.73; C117 -2.61 11.64 15.68; C118 -4.06 11.65 15.38; O119 -2.13 12.86 15.92; H120 0.77 8.81 16.91; H121 -0.83 8.17 16.40; H122 0.41 8.57 15.20; H123 -2.45 9.58 15.54; H124 -4.59 12.30 16.08; H125 -4.49 10.65 15.40; H126 -4.23 12.07 14.38; H127 0.28 13.70 16.24; H128 -1.13 12.89 15.96"}, "run_times": ["search for the lowest product with the learned potential PET-MAD and D3(BJ), 2 runs (128 to 141 atoms): 387 to 769 s each on 16 vCPUs (Intel Xeon).", "first guesses at the step's saddles with the learned potential PET-MAD and D3(BJ), 2 runs (128 to 141 atoms): 372 to 609 s each on 16 vCPUs (AMD EPYC, Intel Xeon).", "relaxations with a learned potential, and not DFT, 3 runs (113 to 128 atoms): 19 to 54 s each on one shared H100.", "checks of the proposed structures with the learned potential PET-MAD and D3(BJ), 3 runs (128 to 141 atoms): 177 to 598 s each on 8 vCPUs (AMD EPYC, Intel Xeon).", "r²SCAN+rVV10 relaxation in VASP, with the learned potential PET-MAD choosing the steps (112 atoms): 765 s on 16 vCPUs (AMD EPYC).", "r²SCAN+rVV10 single point in VASP, after a rough start in RPBE, 19 runs (112 to 128 atoms): 283 to 1,460 s each on 32 vCPUs (AMD EPYC, Intel Xeon).", "r²SCAN+rVV10 relaxation of a molecule in VASP, with the learned potential PET-MAD choosing the steps, 6 runs (2 to 29 atoms): 76 to 4,025 s each on 8 vCPUs (AMD EPYC, Intel Xeon).", "r²SCAN+rVV10 single point of a molecule in VASP, after a rough start in RPBE, 4 runs (2 to 29 atoms): 79 to 1,289 s each on 8 vCPUs (AMD EPYC, Intel Xeon).", "r²SCAN+rVV10 relaxation in VASP, with the learned potential PET-MAD choosing the steps, 15 runs (113 to 128 atoms): 350 to 1,306 s each on 32 vCPUs (AMD EPYC, Intel Xeon).", "search for the step's paths with the learned potential PET-MAD and D3(BJ) (128 atoms): 6,106 s on 16 vCPUs (AMD EPYC).", "searches for saddles and their ends with a learned potential, and not DFT, 3 runs (128 atoms): 49 to 521 s each on one shared H100.", "turning groups about their bonds, with no energies: 3 s on 4 vCPUs (Intel Xeon).", "r²SCAN+rVV10 search for saddles and their ends in VASP, with the learned potential PET-MAD choosing the steps (128 atoms): 16,018 s on 32 vCPUs (AMD EPYC).", "rev-vdW-DF2 single point of a molecule in VASP, after a rough start in RPBE, 2 runs (2 to 15 atoms): 25 to 262 s each on 8 vCPUs (AMD EPYC).", "RPBE single point of a molecule in VASP, after a rough start in RPBE, 2 runs (2 to 15 atoms): 20 to 97 s each on 8 vCPUs (AMD EPYC, Intel Xeon).", "HSE06-D3(BJ) single point of a molecule in VASP, after a rough start in RPBE, 2 runs (2 to 15 atoms): 20 to 68 s each on 8 vCPUs (AMD EPYC).", "rev-vdW-DF2 single point in VASP, after a rough start in RPBE, 5 runs (113 to 128 atoms): 332 to 971 s each on 16 vCPUs (AMD EPYC, Intel Xeon).", "RPBE single point in VASP, after a rough start in RPBE, 5 runs (113 to 128 atoms): 186 to 746 s each on 16 vCPUs (AMD EPYC, Intel Xeon).", "HSE06-D3(BJ) single point in VASP, after a rough start in RPBE, 5 runs (113 to 128 atoms): 1,419 to 2,500 s each on 32 vCPUs (AMD EPYC).", "r²SCAN+rVV10 force constants by finite differences in VASP, 5 runs (113 to 128 atoms): 3,066 to 15,361 s each on 32 vCPUs (AMD EPYC, Intel Xeon).", "r²SCAN+rVV10 force constants by finite differences in VASP, 2 runs (2 to 15 atoms): 261 to 4,449 s each on 8 vCPUs (AMD EPYC, Intel Xeon)."]}